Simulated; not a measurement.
{"material": "amorphous Zr₂Al₂O₇", "defect": "interstitial Ag", "method": "These results are calculated by density functional theory, in the hybrid HSE06 unless a key names another functional. The film is modelled by 6 periodic cells, with no surface, which were chosen from 8 for a low energy and a wide gap. First the learned potential PET-MAD-S 1.6 quenched them from the melt at about 60 K/ps, with springs to keep hot anions from pairing. r²SCAN then aged each by keeping whichever of over 100 local disturbances lowered it, and r²SCAN+rVV10 relaxed it to zero stress. Plain r²SCAN then relaxed its atoms once more. Each site is a random hollow of a cell. The film only relaxes about the defect, and isn't melted or annealed with it, so an impurity that was there during growth may be bonded otherwise. The search can move the defect by a bond or more, and to another place at each charge. Our plane-wave PAW DFT code relaxed each charge at fixed volume and spin, first in r²SCAN (500 eV) from distorted starts and from the neighbouring charges' structures, and then in HSE06 (450 eV) from the best of those, at Γ. Spin–orbit coupling and zero-point motion are left out. Charged cells have Kumagai and Oba's correction, and vertical levels that of Gake et al., both in our own code, with the film's dielectric constants from perturbation theory in r²SCAN, at Γ in one to three of its cells.", "known_error": "In our tests, mostly on vacancies, H and main-group guests in oxides and nitrides, a site's thermodynamic level in HSE06 moved by 0.05 eV in VASP at the same structures (root mean square), by 0.2 in a cell four times as large, and by 0.2 with 60% more starts, which moved a mean of six sites by 0.1. Most hardly moved, and a few by 1 eV or more. Those starts moved HSE06's vertical levels by 0.4 eV, and formation energies in both HSE06 and r²SCAN by 0.2, apart from two sites in Si₃N₄. Where we compared them, HSE06's gaps of such cells lay from about 1.5 eV under measured ones (SiO₂ and AlN) to about 1 over (Nb₂O₅), so whether a level near an edge is in a real film's gap isn't settled.", "check_against_measurements": "In HSE06, eleven vertical levels in amorphous oxides were 0.9 eV from measured absorption, photoemission and detrapping energies (root mean square), which misses our bar of 0.6, though an absorption also has the attraction that these leave out. The error in a change was 1.2 eV, against 2.1 for predicting none. HSE06's thermodynamic levels in two silicate glasses failed against redox potentials in melts: under 80% of pairs were in order, and changes were worse than predicting none. A melt compensates each charge and these cells don't, and the errors follow the defect's charge, by about 1 eV for each unit.", "definitions": "A level is the Fermi level at which two relaxed charges are equal in energy, whatever barrier lies between them. A vertical level keeps the atoms of its first charge, and has no attraction between electron and hole. Each method's edges are its own highest filled and lowest empty levels of the same cell with nothing added. They can be tail states, and they and the film's own traps can lie on the miscoordinated atoms that a fast quench leaves. U is the level at which a charge gains an electron less that at which it loses one. It is given only at sites where every carrier is on or beside the defect, and the spin on the Ag changes in both steps with no bond between anions made or broken, so its mean needn't be the difference of the mean levels. A carrier counts as spread if under about half of it lies in a sphere of 15 atoms' volume. So small a cell can't hold a shallow, hydrogen-like state. A state with no unpaired electron is spin-restricted. Each method has its own state of each charge, which is the lowest that it found, except that one with a spread carrier has to be 0.7 eV lower to count, and one with a carrier trapped elsewhere 0.5 eV. Charges that weren't tried can be lower, as the film itself can trap further carriers. A bond is any contact within 0.45 Å of the covalent radii's sum that no third atom bridges at over 80°. Formation energies have the Fermi level at the method's own valence edge, and exchange atoms with fcc Ag. They leave out what the glass itself gained, where undoing the defect shows a gain. If the Ag held all the change, its formal valence would be the charge. An atom's spin or share is that in its Voronoi cell.", "charges_tried": ["+3", "+2", "+1", "0", "−1"], "site": "2 of 6", "place_angstrom": [2.25, 3.6, 10.42], "the_host_cells_atoms_by_number_of_bonds_in_r2scan": {"Al": {"4": 7, "5": 10, "6": 3}, "O": {"2": 1, "3": 44, "4": 24, "5": 1}, "Zr": {"5": 1, "6": 4, "7": 10, "8": 5}}, "structure_before_relaxing_made_from_the_r2scan_host": {"lattice_angstrom": [[10.906, -0.056, -0.169], [-0.057, 10.584, 0.031], [-0.17, 0.031, 10.558]], "positions_angstrom": {"Al1": [3.55, 3.93, 9.39], "Al2": [6.1, 5.06, 1.66], "Al3": [6.37, 8.73, 8.16], "Al4": [2.34, 6.41, 5.36], "Al5": [7.37, 2.56, -0.12], "Al6": [3.26, 8.27, 7.89], "Al7": [9.19, 10.02, 7.3], "Al8": [7.34, 7.09, 10.39], "Al9": [6.21, 3.18, 7.43], "Al10": [3.85, 9.82, 2.45], "Al11": [1.69, 1.82, 9.35], "Al12": [5.55, 7.2, 3.31], "Al13": [10.15, 10.46, 10.35], "Al14": [8.52, 5.2, 7.94], "Al15": [10.39, 1.71, 5.35], "Al16": [9.75, 10.48, 2.83], "Al17": [2.32, 9.44, 0.17], "Al18": [3.51, 9.02, 5.2], "Al19": [0.51, 7.87, 9.12], "Al20": [1.7, 11.08, 6.83], "O21": [8.63, 7.05, 11.61], "O22": [9.28, 9.27, 5.56], "O23": [7.06, 4.76, 7.01], "O24": [3.32, 0.02, 4.25], "O25": [10.43, 8.75, 7.73], "O26": [4.67, 5.93, 2.3], "O27": [8.99, 6.41, 6.73], "O28": [6.18, 1.02, -0.25], "O29": [7.41, 1.8, 1.68], "O30": [6.36, 7.21, 7.3], "O31": [5.49, 0.22, 2.3], "O32": [6.04, 6.27, 0.26], "O33": [1.94, 3.55, 8.69], "O34": [9.99, 4.17, 8.03], "O35": [9.24, 3.93, 2.27], "O36": [2.39, 9.46, 6.8], "O37": [4.09, 9.04, 0.71], "O38": [6.7, 1.2, 4.71], "O39": [6.93, 7.88, 4.49], "O40": [4.21, 8.38, 3.57], "O41": [0.64, 4.02, 0.69], "O42": [9.15, 10.62, 1.08], "O43": [0.5, 9.16, -0.08], "O44": [4.7, 9.33, 8.39], "O45": [0.96, 0.86, 5.25], "O46": [6.14, 3.69, 0.49], "O47": [4.06, 6.75, 8.67], "O48": [0.84, 3.34, 3.15], "O49": [7.54, 2.78, 8.6], "O50": [1.65, 8.02, 4.74], "O51": [10.92, 3.38, 5.59], "O52": [9.26, 1.2, 6.61], "O53": [9.32, 6.59, 4.29], "O54": [0.67, 1.4, 7.9], "O55": [0.88, 6.72, 7.64], "O56": [3.35, 5.02, 0.09], "O57": [2.49, 0.24, 9.57], "O58": [-0.05, 6.53, 10.08], "O59": [3.41, 3.38, 2.35], "O60": [6.54, 8.3, 1.95], "O61": [11.32, 0.77, 2.28], "O62": [11.07, 1.51, 10.19], "O63": [7.11, 5.95, 2.95], "O64": [2.27, 8.2, 9.41], "O65": [4.89, 4.11, 8.3], "O66": [5.38, 5.88, 4.95], "O67": [2.07, 9.42, 2.02], "O68": [2.35, 6.92, 1.37], "O69": [2.64, 5.55, 3.83], "O70": [3.66, 2.33, 10.12], "O71": [8.97, 2.99, 10.47], "O72": [9.2, 0.17, 8.93], "O73": [9.46, 1.5, 3.8], "O74": [3.62, 7.45, 6.23], "O75": [7.02, 8.71, 9.83], "O76": [3.27, 2.56, 4.76], "O77": [5.43, 3.31, 5.74], "O78": [3.28, 1.29, 7.22], "O79": [8.42, 4.11, 4.71], "O80": [0.2, 5.95, 2.46], "O81": [8.19, 5.76, 9.53], "O82": [10.3, 8.76, 2.85], "O83": [5.84, 3.52, 2.98], "O84": [8.05, 9.89, 3.18], "O85": [5.15, 9.82, 5.7], "O86": [5.7, 1.45, 7.48], "O87": [7.44, 9.72, 7.21], "O88": [2.92, 5.02, 6.4], "O89": [0.59, 5.84, 5.43], "O90": [3.26, 0.96, 1.84], "Zr91": [4.24, 4.26, 4.19], "Zr92": [4.08, 6.97, 0.2], "Zr93": [8.42, 7.77, 2.87], "Zr94": [4.92, 5.83, 7.11], "Zr95": [7.63, 2.58, 3.56], "Zr96": [2.12, 1.52, 3.42], "Zr97": [1.18, 7.86, 2.78], "Zr98": [10.49, 2.47, 1.46], "Zr99": [7.51, 5.91, 5.24], "Zr100": [4.69, 1.32, 5.65], "Zr101": [6.97, 10.15, 1.22], "Zr102": [7.13, 9.82, 5.18], "Zr103": [10.48, 7.59, 5.98], "Zr104": [9.57, 2.16, 8.51], "Zr105": [4.47, 0.68, 8.89], "Zr106": [0.96, 4.65, 7.22], "Zr107": [4.93, 2.12, 1.46], "Zr108": [10.36, 4.63, 3.93], "Zr109": [2.13, 4.92, 1.82], "Zr110": [9.77, 5.38, 10.95], "Ag111": [2.25, 3.6, 10.42]}}, "gap_in_hse06_ev": 5.45, "gap_in_r2scan_ev": 4.21, "levels": [{"charges": "+3/+2", "above_valence_edge_in_hse06_ev": 1.53, "below_conduction_edge_in_hse06_ev": 3.92, "above_valence_edge_in_r2scan_ev": 0.37}, {"charges": "+2/+1", "above_valence_edge_in_hse06_ev": 0.43, "below_conduction_edge_in_hse06_ev": 5.02, "above_valence_edge_in_r2scan_ev": -0.09}, {"charges": "+1/0", "above_valence_edge_in_hse06_ev": 3.94, "below_conduction_edge_in_hse06_ev": 1.5, "above_valence_edge_in_r2scan_ev": 3.08}, {"charges": "0/−1", "above_valence_edge_in_hse06_ev": 4.0, "below_conduction_edge_in_hse06_ev": 1.45, "above_valence_edge_in_r2scan_ev": 3.15}, {"charges": "+3/+1", "above_valence_edge_in_hse06_ev": 0.98, "below_conduction_edge_in_hse06_ev": 4.47, "above_valence_edge_in_r2scan_ev": 0.14}], "vertical_levels": [{"from_charge": "+3", "to_charge": "+2", "above_valence_edge_in_hse06_ev": 4.61, "below_conduction_edge_in_hse06_ev": 0.83}, {"from_charge": "+2", "to_charge": "+1", "above_valence_edge_in_hse06_ev": 1.61, "below_conduction_edge_in_hse06_ev": 3.83}, {"from_charge": "+1", "to_charge": "0", "above_valence_edge_in_hse06_ev": 5.08, "below_conduction_edge_in_hse06_ev": 0.37}, {"from_charge": "0", "to_charge": "+1", "above_valence_edge_in_hse06_ev": 2.8, "below_conduction_edge_in_hse06_ev": 2.65}, {"from_charge": "0", "to_charge": "−1", "above_valence_edge_in_hse06_ev": 4.9, "below_conduction_edge_in_hse06_ev": 0.54}, {"from_charge": "−1", "to_charge": "0", "above_valence_edge_in_hse06_ev": 3.08, "below_conduction_edge_in_hse06_ev": 2.37}], "u_by_charge_in_hse06_ev": {"+1": 3.51, "0": 0.06}, "gained_by_the_glass_itself_in_hse06_ev": 0.9, "gained_by_the_glass_itself_in_r2scan_ev": 0.86, "states_in_hse06": [{"charge": "+3", "unpaired_electrons": 0, "carriers": "on or beside the defect", "lowest_of_the_charges_tried_at_fermi_levels": "below 0.98 eV", "formation_energy_in_r2scan_ev": -0.48, "correction_included_in_hse06_ev": 2.03, "bonds_of_the_added_Ag": "O at 2.31, O at 2.33, O at 2.37, O at 2.44, O at 2.54, Zr at 2.84 Å", "new_bonds_between_anions": ["O41–O48 at 1.47 Å"], "other_minima": [{"uncorrected_energy_over_this_in_hse06_ev": 0.64, "unpaired_electrons": 2, "carriers": "some trapped elsewhere in the film"}], "unpaired_electrons_tried_in_either_method": [0, 2], "starts": {"HSE06": 2, "r²SCAN": 37}, "largest_force_ev_per_angstrom": 0.03, "relaxed_positions_of_atoms_that_moved_over_0.15_angstrom": {"Al1": [3.55, 3.73, 9.38], "Al2": [6.25, 5.1, 1.76], "Al3": [5.93, 8.47, 8.09], "Al5": [7.54, 2.89, -0.38], "Al6": [2.82, 8.9, 7.65], "Al7": [8.54, 9.11, 8.08], "Al8": [7.56, 7.09, 10.42], "Al9": [5.99, 3.32, 7.44], "Al10": [4.24, 9.73, 2.04], "Al11": [1.69, 1.34, 8.47], "Al12": [5.48, 6.98, 3.41], "Al13": [10.32, 10.42, 10.27], "Al14": [8.42, 4.85, 7.97], "Al15": [10.27, 1.87, 5.4], "Al16": [9.99, 10.54, 3.32], "Al17": [2.47, 9.34, 0.04], "Al18": [3.52, 8.88, 4.78], "Al19": [0.58, 7.4, 9.35], "Al20": [1.21, 10.54, 6.14], "O21": [8.88, 6.96, 11.63], "O22": [8.88, 8.88, 6.27], "O23": [6.76, 4.98, 7.0], "O24": [2.58, -0.16, 4.79], "O25": [10.04, 8.05, 8.41], "O26": [4.63, 5.87, 2.15], "O27": [8.97, 6.06, 6.81], "O28": [7.03, 1.19, -0.41], "O29": [7.15, 1.71, 2.4], "O30": [6.29, 7.5, 6.64], "O31": [5.4, 0.22, 1.03], "O32": [6.25, 6.29, 0.37], "O33": [2.14, 3.12, 8.44], "O34": [10.07, 3.89, 7.96], "O35": [9.31, 4.24, 2.24], "O36": [1.12, 8.92, 6.79], "O37": [4.21, 8.81, 0.43], "O38": [6.49, 0.93, 5.07], "O39": [6.88, 7.96, 4.27], "O40": [4.53, 8.49, 3.29], "O41": [0.76, 3.69, 1.44], "O42": [9.42, 10.97, 1.08], "O43": [0.63, 9.06, 0.25], "O44": [4.47, 9.51, 8.31], "O45": [-0.02, 0.34, 4.99], "O46": [6.47, 3.7, 0.72], "O47": [4.79, 7.08, 8.7], "O48": [0.8, 3.54, 2.9], "O49": [7.55, 3.16, 8.42], "O50": [2.09, 7.92, 4.15], "O51": [11.04, 3.48, 5.28], "O52": [8.77, 1.87, 6.32], "O53": [9.31, 6.77, 4.38], "O54": [0.36, 1.42, 7.16], "O55": [0.8, 6.29, 7.91], "O57": [2.73, 0.34, 9.73], "O58": [0.46, 6.06, 10.48], "O59": [3.39, 3.16, 2.46], "O60": [7.26, 8.65, 1.29], "O61": [11.45, 0.95, 2.39], "O62": [11.2, 1.26, 9.53], "O63": [7.08, 6.13, 2.92], "O64": [2.21, 8.2, 9.2], "O65": [4.75, 4.3, 8.27], "O66": [5.25, 5.88, 4.88], "O67": [2.45, 9.83, 1.9], "O68": [2.54, 7.12, 1.29], "O69": [2.7, 5.38, 3.83], "O70": [4.21, 2.38, 10.34], "O72": [9.2, -0.05, 8.91], "O73": [9.36, 1.87, 3.71], "O74": [3.37, 7.69, 6.27], "O75": [7.36, 8.22, 9.15], "O76": [3.11, 2.38, 5.01], "O77": [5.53, 3.1, 5.7], "O78": [2.66, 0.35, 7.22], "O79": [8.33, 4.32, 4.73], "O80": [0.44, 6.13, 2.57], "O81": [8.34, 5.58, 9.6], "O83": [5.85, 3.67, 3.19], "O84": [8.23, 9.99, 3.41], "O85": [4.87, 9.73, 5.61], "O86": [5.17, 1.69, 7.79], "O87": [6.93, 9.9, 7.49], "O88": [3.02, 5.1, 6.29], "O89": [0.62, 6.01, 5.52], "O90": [4.29, 0.78, 3.02], "Zr91": [4.14, 4.07, 4.36], "Zr92": [4.33, 6.83, 0.08], "Zr93": [8.44, 7.92, 2.82], "Zr94": [4.8, 6.01, 7.03], "Zr95": [7.36, 2.55, 4.3], "Zr96": [2.4, 1.33, 3.39], "Zr97": [1.15, 8.12, 2.4], "Zr98": [10.02, 2.36, 1.8], "Zr99": [7.49, 6.14, 5.35], "Zr100": [4.51, 1.08, 5.93], "Zr101": [7.42, 10.6, 1.35], "Zr102": [7.01, 9.61, 5.51], "Zr103": [10.4, 7.48, 6.43], "Zr104": [9.48, 1.91, 8.19], "Zr105": [4.89, 0.53, 9.45], "Zr106": [0.96, 4.48, 7.17], "Zr107": [5.2, 2.26, 1.71], "Zr108": [10.25, 4.93, 3.97], "Zr109": [2.29, 5.21, 1.84], "Zr110": [9.77, 5.25, 11.05], "Ag111": [1.96, 1.96, 11.19]}}, {"charge": "+2", "unpaired_electrons": 1, "carriers": "on or beside the defect", "formation_energy_in_r2scan_ev": -0.11, "correction_included_in_hse06_ev": 1.21, "bonds_of_the_added_Ag": "O at 2.12, O at 2.13, O at 2.18, O at 2.44 Å", "atoms_with_most_spin": [{"atom": "Ag111", "spin": 0.4}, {"atom": "O62", "spin": 0.22, "from_the_added_atom_angstrom": 2.1, "bonds": "Al at 1.82, Al at 1.89, Ag at 2.12, Zr at 2.36 Å"}, {"atom": "O57", "spin": 0.17, "from_the_added_atom_angstrom": 2.2, "bonds": "Al at 1.84, Al at 1.96, Ag at 2.18, Zr at 2.27 Å"}, {"atom": "O41", "spin": 0.12, "from_the_added_atom_angstrom": 2.1, "bonds": "Ag at 2.13, Zr at 2.14, Zr at 2.15, Zr at 2.28 Å"}], "other_minima": [{"uncorrected_energy_over_this_in_hse06_ev": -0.39, "unpaired_electrons": 1, "carriers": "some trapped elsewhere in the film"}], "unpaired_electrons_tried_in_either_method": [1], "starts": {"HSE06": 2, "r²SCAN": 28}, "largest_force_ev_per_angstrom": 0.026, "relaxed_positions_of_atoms_that_moved_over_0.15_angstrom": {"Al1": [3.55, 3.75, 9.33], "Al2": [6.3, 5.11, 1.77], "Al3": [5.91, 8.51, 8.12], "Al4": [2.32, 6.51, 5.19], "Al5": [7.53, 2.89, -0.37], "Al6": [2.81, 8.96, 7.58], "Al7": [8.5, 9.19, 8.05], "Al8": [7.57, 7.15, 10.46], "Al9": [5.99, 3.37, 7.42], "Al10": [4.15, 9.75, 1.99], "Al11": [1.66, 1.36, 8.38], "Al12": [5.51, 7.03, 3.4], "Al14": [8.39, 4.92, 7.97], "Al15": [10.22, 1.89, 5.36], "Al16": [10.0, 10.59, 3.17], "Al17": [2.44, 9.36, -0.01], "Al18": [3.47, 8.97, 4.72], "Al19": [0.5, 7.6, 9.3], "Al20": [1.18, 10.56, 6.07], "O21": [8.89, 6.94, 11.65], "O22": [8.84, 8.96, 6.22], "O23": [6.76, 5.03, 6.99], "O24": [2.58, -0.03, 4.77], "O25": [9.98, 8.18, 8.32], "O27": [8.97, 6.09, 6.78], "O28": [7.0, 1.2, -0.42], "O29": [7.0, 1.65, 2.45], "O30": [6.27, 7.58, 6.64], "O31": [5.38, 0.2, 1.01], "O32": [6.28, 6.29, 0.37], "O33": [2.14, 3.13, 8.39], "O34": [10.05, 3.96, 8.06], "O35": [9.4, 4.27, 2.18], "O36": [1.09, 8.93, 6.67], "O37": [4.17, 8.79, 0.38], "O38": [6.46, 0.94, 5.05], "O39": [6.89, 7.98, 4.25], "O40": [4.54, 8.56, 3.27], "O41": [0.77, 3.76, 0.81], "O42": [9.43, 11.0, 1.12], "O43": [0.58, 9.1, 0.13], "O44": [4.45, 9.57, 8.32], "O45": [0.01, 0.44, 4.88], "O46": [6.47, 3.7, 0.73], "O47": [4.77, 7.12, 8.73], "O49": [7.52, 3.19, 8.42], "O50": [2.08, 7.96, 4.1], "O51": [10.93, 3.53, 5.51], "O52": [8.73, 1.92, 6.3], "O53": [9.34, 6.79, 4.39], "O54": [0.3, 1.37, 7.15], "O55": [0.72, 6.4, 7.9], "O56": [3.31, 4.95, -0.07], "O57": [2.68, 0.46, 9.79], "O58": [0.36, 6.36, 10.49], "O59": [3.36, 3.23, 2.42], "O60": [7.29, 8.64, 1.27], "O61": [11.52, 0.9, 2.27], "O62": [11.21, 1.27, 9.52], "O63": [7.13, 6.13, 2.95], "O64": [2.14, 8.33, 9.1], "O65": [4.75, 4.34, 8.24], "O66": [5.26, 5.94, 4.88], "O67": [2.38, 9.66, 1.8], "O68": [2.57, 6.97, 1.32], "O69": [2.71, 5.4, 3.83], "O70": [4.17, 2.41, 10.33], "O73": [9.37, 1.93, 3.65], "O74": [3.36, 7.76, 6.23], "O75": [7.36, 8.28, 9.16], "O76": [3.16, 2.5, 5.07], "O77": [5.59, 3.13, 5.69], "O78": [2.62, 0.33, 7.23], "O79": [8.34, 4.32, 4.69], "O80": [0.46, 6.03, 2.58], "O81": [8.32, 5.64, 9.57], "O83": [5.84, 3.68, 3.18], "O84": [8.25, 10.0, 3.36], "O85": [4.82, 9.78, 5.6], "O86": [5.14, 1.74, 7.78], "O87": [6.89, 9.96, 7.5], "O88": [3.02, 5.19, 6.33], "O89": [0.64, 6.03, 5.51], "O90": [4.06, 0.86, 2.87], "Zr91": [4.18, 4.17, 4.35], "Zr92": [4.32, 6.78, 0.16], "Zr93": [8.5, 7.91, 2.82], "Zr94": [4.81, 6.08, 7.04], "Zr95": [7.37, 2.56, 4.28], "Zr96": [2.23, 1.62, 3.46], "Zr97": [1.16, 8.03, 2.32], "Zr98": [10.28, 2.51, 1.75], "Zr99": [7.51, 6.13, 5.29], "Zr100": [4.51, 1.13, 5.91], "Zr101": [7.41, 10.6, 1.39], "Zr102": [6.96, 9.6, 5.5], "Zr103": [10.36, 7.52, 6.35], "Zr104": [9.42, 2.0, 8.17], "Zr105": [4.92, 0.58, 9.44], "Zr107": [5.15, 2.26, 1.72], "Zr108": [10.36, 4.82, 3.96], "Ag111": [1.83, 2.1, 10.95]}}, {"charge": "+1", "unpaired_electrons": 0, "carriers": "on or beside the defect", "lowest_of_the_charges_tried_at_fermi_levels": "above 0.98 eV and below 3.94 eV", "formation_energy_in_r2scan_ev": -0.19, "correction_included_in_hse06_ev": 0.47, "bonds_of_the_added_Ag": "O at 2.33, O at 2.34, O at 2.36, O at 2.45, Zr at 2.90 Å", "unpaired_electrons_tried_in_either_method": [0, 2], "starts": {"HSE06": 1, "r²SCAN": 24}, "largest_force_ev_per_angstrom": 0.051, "relaxed_positions_of_atoms_that_moved_over_0.15_angstrom": {"Al1": [3.54, 3.71, 9.35], "Al2": [6.34, 5.08, 1.81], "Al3": [5.88, 8.48, 8.13], "Al4": [2.29, 6.52, 5.17], "Al5": [7.54, 2.88, -0.38], "Al6": [2.79, 8.97, 7.55], "Al7": [8.47, 9.2, 8.06], "Al8": [7.56, 7.16, 10.49], "Al9": [5.99, 3.36, 7.43], "Al10": [4.14, 9.71, 1.95], "Al11": [1.66, 1.36, 8.42], "Al12": [5.51, 7.02, 3.41], "Al13": [10.25, 10.54, 10.24], "Al14": [8.39, 4.91, 7.99], "Al15": [10.23, 1.89, 5.34], "Al16": [10.02, 10.59, 3.13], "Al17": [2.45, 9.4, -0.08], "Al18": [3.43, 8.95, 4.67], "Al19": [0.47, 7.66, 9.3], "Al20": [1.16, 10.57, 6.06], "O21": [8.85, 6.94, 11.7], "O22": [8.8, 8.95, 6.22], "O23": [6.75, 5.03, 7.01], "O24": [2.54, -0.04, 4.73], "O25": [9.95, 8.21, 8.31], "O27": [8.94, 6.1, 6.8], "O28": [6.99, 1.2, -0.4], "O29": [7.0, 1.61, 2.47], "O30": [6.24, 7.57, 6.64], "O31": [5.39, 0.16, 1.0], "O32": [6.29, 6.27, 0.4], "O33": [2.14, 3.13, 8.39], "O34": [10.04, 3.96, 8.02], "O35": [9.39, 4.28, 2.17], "O36": [1.06, 8.94, 6.66], "O37": [4.17, 8.75, 0.34], "O38": [6.45, 0.94, 5.06], "O39": [6.87, 7.99, 4.26], "O40": [4.53, 8.53, 3.24], "O41": [0.7, 3.9, 0.78], "O42": [9.44, 11.02, 1.12], "O43": [0.59, 9.19, 0.07], "O44": [4.43, 9.54, 8.28], "O45": [-0.01, 0.42, 4.85], "O46": [6.51, 3.69, 0.74], "O47": [4.76, 7.08, 8.74], "O49": [7.52, 3.19, 8.42], "O50": [2.04, 7.93, 4.03], "O51": [10.96, 3.53, 5.48], "O52": [8.74, 1.91, 6.27], "O53": [9.33, 6.79, 4.41], "O54": [0.31, 1.37, 7.11], "O55": [0.66, 6.38, 7.99], "O56": [3.3, 4.92, -0.05], "O57": [2.73, 0.43, 9.7], "O58": [0.31, 6.65, 10.68], "O59": [3.43, 3.25, 2.47], "O60": [7.28, 8.64, 1.28], "O61": [11.54, 0.91, 2.26], "O62": [11.17, 1.32, 9.45], "O63": [7.14, 6.13, 2.98], "O64": [2.13, 8.33, 9.06], "O65": [4.73, 4.32, 8.25], "O67": [2.38, 9.6, 1.74], "O68": [2.63, 6.89, 1.39], "O69": [2.71, 5.36, 3.87], "O70": [4.22, 2.39, 10.32], "O72": [9.1, 0.05, 8.92], "O73": [9.39, 1.97, 3.62], "O74": [3.32, 7.77, 6.19], "O75": [7.33, 8.27, 9.17], "O76": [3.18, 2.49, 5.07], "O77": [5.58, 3.13, 5.7], "O78": [2.61, 0.33, 7.18], "O79": [8.33, 4.33, 4.71], "O80": [0.45, 6.0, 2.62], "O81": [8.36, 5.66, 9.59], "O82": [10.38, 8.87, 2.75], "O83": [5.9, 3.66, 3.19], "O84": [8.26, 10.01, 3.35], "O85": [4.78, 9.78, 5.55], "O86": [5.14, 1.72, 7.78], "O87": [6.85, 9.94, 7.5], "O88": [2.97, 5.22, 6.38], "O89": [0.62, 6.04, 5.54], "O90": [4.04, 0.83, 2.82], "Zr91": [4.22, 4.16, 4.33], "Zr92": [4.32, 6.73, 0.2], "Zr93": [8.5, 7.92, 2.84], "Zr94": [4.78, 6.06, 7.05], "Zr95": [7.41, 2.53, 4.29], "Zr96": [2.25, 1.61, 3.45], "Zr97": [1.11, 7.98, 2.17], "Zr98": [10.33, 2.53, 1.69], "Zr99": [7.5, 6.13, 5.31], "Zr100": [4.49, 1.12, 5.92], "Zr101": [7.43, 10.59, 1.37], "Zr102": [6.93, 9.6, 5.51], "Zr103": [10.34, 7.53, 6.37], "Zr104": [9.47, 1.99, 8.17], "Zr105": [4.89, 0.55, 9.44], "Zr107": [5.18, 2.23, 1.71], "Zr108": [10.34, 4.82, 3.96], "Ag111": [1.93, 2.08, 11.14]}}, {"charge": "0", "unpaired_electrons": 1, "carriers": "on or beside the defect", "lowest_of_the_charges_tried_at_fermi_levels": "above 3.94 eV and below 4.00 eV", "formation_energy_in_r2scan_ev": 2.89, "bonds_of_the_added_Ag": "O at 2.32, O at 2.34, O at 2.47, O at 2.52, Zr at 2.77, Zr at 2.95 Å", "atoms_with_most_spin": [{"atom": "Ag111", "spin": 0.28}, {"atom": "Zr96", "spin": 0.25, "from_the_added_atom_angstrom": 2.8, "bonds": "O at 2.01, O at 2.10, O at 2.11, O at 2.16, O at 2.25, O at 2.29, Ag at 2.77 Å"}], "unpaired_electrons_tried_in_either_method": [1], "starts": {"HSE06": 1, "r²SCAN": 27}, "largest_force_ev_per_angstrom": 0.03, "relaxed_positions_of_atoms_that_moved_over_0.15_angstrom": {"Al1": [3.55, 3.71, 9.34], "Al2": [6.34, 5.07, 1.82], "Al3": [5.87, 8.45, 8.15], "Al4": [2.28, 6.51, 5.16], "Al5": [7.56, 2.87, -0.37], "Al6": [2.79, 8.97, 7.56], "Al7": [8.46, 9.19, 8.06], "Al8": [7.55, 7.14, 10.5], "Al9": [5.99, 3.35, 7.41], "Al10": [4.17, 9.73, 1.98], "Al11": [1.69, 1.36, 8.4], "Al12": [5.5, 7.02, 3.42], "Al13": [10.27, 10.53, 10.22], "Al14": [8.38, 4.91, 8.0], "Al15": [10.21, 1.87, 5.38], "Al16": [9.98, 10.53, 3.27], "Al17": [2.48, 9.42, -0.06], "Al18": [3.39, 8.95, 4.66], "Al19": [0.48, 7.66, 9.31], "Al20": [1.14, 10.55, 6.05], "O21": [8.82, 6.9, 11.73], "O22": [8.76, 8.9, 6.24], "O23": [6.74, 5.03, 7.01], "O24": [2.47, -0.06, 4.7], "O25": [9.96, 8.21, 8.32], "O27": [8.94, 6.1, 6.82], "O28": [7.02, 1.19, -0.43], "O29": [7.02, 1.6, 2.44], "O30": [6.22, 7.57, 6.65], "O31": [5.38, 0.17, 0.98], "O32": [6.29, 6.25, 0.41], "O33": [2.15, 3.13, 8.39], "O34": [10.04, 3.97, 8.02], "O35": [9.4, 4.21, 2.16], "O36": [1.06, 8.92, 6.7], "O37": [4.17, 8.74, 0.38], "O38": [6.48, 0.92, 5.07], "O39": [6.86, 7.98, 4.27], "O40": [4.51, 8.52, 3.25], "O42": [9.45, 11.01, 1.07], "O43": [0.62, 9.21, 0.09], "O44": [4.43, 9.52, 8.29], "O45": [-0.22, 0.26, 5.05], "O46": [6.52, 3.68, 0.74], "O47": [4.76, 7.06, 8.75], "O49": [7.51, 3.2, 8.43], "O50": [2.02, 7.92, 4.03], "O51": [10.96, 3.51, 5.46], "O52": [8.73, 1.94, 6.33], "O53": [9.32, 6.78, 4.42], "O54": [0.34, 1.42, 7.12], "O55": [0.66, 6.37, 8.0], "O56": [3.32, 4.91, -0.05], "O57": [2.77, 0.41, 9.65], "O58": [0.27, 6.7, 10.72], "O59": [3.53, 3.32, 2.48], "O60": [7.28, 8.64, 1.26], "O61": [11.42, 0.83, 2.51], "O62": [11.2, 1.3, 9.44], "O63": [7.13, 6.13, 3.0], "O64": [2.14, 8.32, 9.08], "O65": [4.73, 4.31, 8.23], "O67": [2.4, 9.65, 1.77], "O68": [2.62, 6.88, 1.4], "O69": [2.71, 5.36, 3.87], "O70": [4.28, 2.39, 10.28], "O71": [9.11, 2.93, 10.43], "O72": [9.13, 0.04, 8.89], "O73": [9.39, 1.98, 3.68], "O74": [3.31, 7.76, 6.19], "O75": [7.34, 8.24, 9.17], "O76": [3.18, 2.5, 5.01], "O77": [5.6, 3.13, 5.67], "O78": [2.62, 0.32, 7.15], "O79": [8.33, 4.33, 4.71], "O80": [0.43, 5.99, 2.63], "O81": [8.36, 5.65, 9.6], "O83": [5.95, 3.68, 3.18], "O84": [8.23, 10.0, 3.35], "O85": [4.76, 9.77, 5.54], "O86": [5.14, 1.71, 7.72], "O87": [6.84, 9.93, 7.53], "O88": [2.95, 5.22, 6.39], "O89": [0.61, 6.02, 5.55], "O90": [4.19, 0.81, 2.97], "Zr91": [4.23, 4.15, 4.31], "Zr92": [4.32, 6.73, 0.22], "Zr93": [8.48, 7.91, 2.85], "Zr94": [4.76, 6.06, 7.05], "Zr95": [7.42, 2.53, 4.28], "Zr96": [2.28, 1.59, 3.33], "Zr97": [1.09, 7.97, 2.16], "Zr98": [10.42, 2.48, 1.68], "Zr99": [7.49, 6.13, 5.32], "Zr100": [4.48, 1.13, 5.83], "Zr101": [7.45, 10.6, 1.35], "Zr102": [6.89, 9.59, 5.54], "Zr103": [10.34, 7.52, 6.38], "Zr104": [9.48, 2.0, 8.2], "Zr105": [4.93, 0.56, 9.39], "Zr107": [5.17, 2.22, 1.7], "Zr108": [10.32, 4.8, 3.95], "Ag111": [1.95, 1.99, 11.14]}}, {"charge": "−1", "unpaired_electrons": 0, "carriers": "on or beside the defect", "lowest_of_the_charges_tried_at_fermi_levels": "above 4.00 eV", "formation_energy_in_r2scan_ev": 6.04, "correction_included_in_hse06_ev": -0.27, "bonds_of_the_added_Ag": "O at 2.29, O at 2.36, Zr at 2.69, Zr at 2.88 Å", "unpaired_electrons_tried_in_either_method": [0], "starts": {"HSE06": 1, "r²SCAN": 24}, "largest_force_ev_per_angstrom": 0.046, "relaxed_positions_of_atoms_that_moved_over_0.15_angstrom": {"Al1": [3.54, 3.7, 9.34], "Al2": [6.35, 5.06, 1.85], "Al3": [5.86, 8.46, 8.17], "Al4": [2.26, 6.52, 5.16], "Al5": [7.55, 2.86, -0.35], "Al6": [2.79, 8.99, 7.56], "Al7": [8.45, 9.2, 8.08], "Al8": [7.54, 7.15, 10.51], "Al9": [5.98, 3.35, 7.4], "Al10": [4.18, 9.75, 2.0], "Al11": [1.69, 1.37, 8.39], "Al12": [5.5, 7.04, 3.43], "Al13": [10.28, 10.55, 10.22], "Al14": [8.37, 4.92, 8.01], "Al15": [10.2, 1.86, 5.4], "Al16": [9.96, 10.54, 3.31], "Al17": [2.5, 9.43, -0.06], "Al18": [3.37, 8.96, 4.66], "Al19": [0.48, 7.68, 9.31], "Al20": [1.13, 10.55, 6.05], "O21": [8.79, 6.94, 11.75], "O22": [8.73, 8.89, 6.26], "O23": [6.73, 5.04, 7.01], "O24": [2.46, -0.06, 4.7], "O25": [9.95, 8.22, 8.33], "O27": [8.92, 6.11, 6.83], "O28": [7.05, 1.17, -0.44], "O29": [6.98, 1.61, 2.45], "O30": [6.21, 7.59, 6.67], "O31": [5.36, 0.2, 0.97], "O32": [6.29, 6.24, 0.42], "O33": [2.15, 3.14, 8.38], "O34": [10.03, 3.99, 8.01], "O35": [9.41, 4.19, 2.15], "O36": [1.05, 8.92, 6.71], "O37": [4.18, 8.73, 0.39], "O38": [6.49, 0.92, 5.08], "O39": [6.85, 8.0, 4.29], "O40": [4.51, 8.53, 3.26], "O42": [9.47, 11.02, 1.08], "O43": [0.64, 9.25, 0.08], "O44": [4.42, 9.51, 8.29], "O45": [-0.29, 0.22, 5.12], "O46": [6.52, 3.68, 0.76], "O47": [4.77, 7.05, 8.77], "O49": [7.49, 3.22, 8.44], "O50": [2.0, 7.92, 4.03], "O51": [10.96, 3.51, 5.46], "O52": [8.72, 1.96, 6.36], "O53": [9.32, 6.8, 4.43], "O54": [0.35, 1.44, 7.12], "O55": [0.65, 6.37, 8.02], "O56": [3.33, 4.9, -0.04], "O57": [2.79, 0.41, 9.61], "O58": [0.23, 6.79, 10.76], "O59": [3.58, 3.39, 2.54], "O60": [7.25, 8.67, 1.29], "O61": [11.4, 0.86, 2.63], "O62": [11.2, 1.33, 9.43], "O63": [7.14, 6.15, 3.01], "O64": [2.15, 8.32, 9.09], "O65": [4.71, 4.31, 8.21], "O67": [2.41, 9.64, 1.78], "O68": [2.6, 6.84, 1.41], "O69": [2.7, 5.38, 3.88], "O70": [4.35, 2.4, 10.22], "O71": [9.11, 2.9, 10.41], "O72": [9.13, 0.04, 8.89], "O73": [9.37, 1.98, 3.71], "O74": [3.3, 7.77, 6.2], "O75": [7.33, 8.25, 9.19], "O76": [3.18, 2.52, 5.02], "O77": [5.61, 3.14, 5.66], "O78": [2.61, 0.32, 7.14], "O79": [8.33, 4.35, 4.71], "O80": [0.4, 6.01, 2.64], "O81": [8.35, 5.67, 9.61], "O83": [5.96, 3.71, 3.19], "O84": [8.22, 10.01, 3.36], "O85": [4.75, 9.77, 5.55], "O86": [5.14, 1.71, 7.68], "O87": [6.82, 9.95, 7.57], "O88": [2.94, 5.24, 6.4], "O89": [0.59, 6.03, 5.57], "O90": [4.23, 0.82, 3.05], "Zr91": [4.23, 4.18, 4.33], "Zr92": [4.31, 6.72, 0.25], "Zr93": [8.47, 7.93, 2.87], "Zr94": [4.75, 6.07, 7.06], "Zr95": [7.41, 2.54, 4.27], "Zr96": [2.28, 1.62, 3.3], "Zr97": [1.08, 7.97, 2.14], "Zr98": [10.52, 2.47, 1.62], "Zr99": [7.49, 6.13, 5.33], "Zr100": [4.46, 1.14, 5.78], "Zr101": [7.45, 10.63, 1.35], "Zr102": [6.88, 9.6, 5.56], "Zr103": [10.33, 7.52, 6.38], "Zr104": [9.48, 2.02, 8.23], "Zr105": [4.95, 0.57, 9.36], "Zr107": [5.11, 2.23, 1.7], "Zr108": [10.31, 4.79, 3.93], "Ag111": [1.98, 1.87, 11.18]}}]}